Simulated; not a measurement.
{"formula": "CuAlCOCl4", "space_group": "P-1", "property": "lattice thermal conductivity", "of": {"temperature_K": 300}, "method": {"name": "the phonons' Boltzmann equation by relaxation times, with three-phonon and isotope scattering, and wave-like tunnelling between branches, on forces from r²SCAN+rVV10", "program": "The DFT code and phono3py 4.13, with our own scripts for the force constants", "known_error": "In our tests near 300 K, some in PBEsol, crystals that were too anharmonic for this method or had imaginary modes came out at 0.3 to 4 times the measured value."}, "notes": ["The crystal is taken as perfectly ordered, and any mixing of its elements on one kind of site, as in a solid solution, would usually lower the conductivity, and greatly if their masses differ widely.", "An element's sites are numbered in the order in which the structure lists them.", "Wavevectors q are in the reciprocal axes of the conventional cell.", "The remaining notes are on the crystal's structure and ground state.", "r²SCAN binds monovalent Cu in halides too weakly against divalent Cu and the metal, by 0.3 to 0.5 eV for each Cu atom in our tests against measurement. So it makes the real CuCl, CuBr and CuI unstable, and halides with less Cu too stable.", "r²SCAN+rVV10 puts Cu's and Ag's filled d levels too high, so such a compound's gap is typically 1 to 2 eV too narrow, and can close."], "caution": "Some of these results are doubtful; see the notes after them.", "values": {"conductivity_W_per_m_K": null}, "structure": {"cell": {"a": 6.889, "b": 6.664, "c": 8.443, "alpha": 69.93, "beta": 84.7, "gamma": 86.1}, "sites": [["Cu", "2i", 0.2421, 0.0266, 0.2256], ["Al", "2i", 0.2497, 0.214, 0.7612], ["C", "2i", 0.2639, 0.294, 0.2265], ["O", "2i", 0.2859, 0.4562, 0.2359], ["Cl", "2i", 0.0195, 0.1814, 0.6139], ["Cl", "2i", 0.211, 0.4964, 0.8212], ["Cl", "2i", 0.2569, 0.9266, 0.9846], ["Cl", "2i", 0.4824, 0.7912, 0.3926]], "relaxed_in": "r²SCAN+rVV10", "starting_structure": "a calculated one from the Materials Cloud three-dimensional crystals database, as copied in the data set Massive Atomic Diversity"}, "ground_state": {"method": "r²SCAN+rVV10", "program": "dft", "energy_above_hull_meV_per_atom": 134, "magnetic_order": "none"}, "notes_on_the_results": {"notes": ["The conductivity isn't settled, since the fitted force constants give imaginary phonons, among them one of 10i cm⁻¹ at q = (0, 1/4, 1/4) (in the Brillouin zone of P-1), moving the atoms mostly along a, with 59% of its kinetic energy on Cl (18% on Cl3 and 16% on Cl1), 21% on Cu and 10% on Al, so the crystal may be unstable at 0 K in this method, though the error from the fit or the k-points can be as large in a soft mode.", "With the imaginary modes simply left out, phono3py gives 0.50 W/(m K) at 300 K, as a mean over directions, with principal values from 0.32 to 0.77. That is by relaxation times and tunnelling, and without four-phonon scattering. It may be far off, and counts as no value. In our test in DFT, five real crystals with modes of up to 110i cm⁻¹ came out at 0.3 to 1.9 times their measured conductivities.", "In its harmonic spectrum, by frozen waves, a mode at Γ or on the zone's boundary is too soft, beside the calculation's noise, to be sure of its frequency or that it's real.", "The remaining notes are on the crystal's structure and ground state.", "The crystal's relaxation moved far from the starting structure."]}, "run_times": {"this_property": ["Drawing of randomly displaced supercells: 3 s on 4 vCPUs (AMD EPYC).", "r²SCAN+rVV10 single point, 144 runs: from 5 s (48 atoms, 4 k-points) to 24 s (80 atoms, 4 k-points) on 16 vCPUs, summing to 27 min.", "r²SCAN+rVV10 single point, 2 runs (48 atoms, 2 k-points): 15 to 18 s each on 4 vCPUs (AMD EPYC).", "r²SCAN DFPT permittivity and Born charges with their ground state (16 atoms, 32 k-points, further k-points of its own for the field's response): 18 s on 16 vCPUs (AMD EPYC).", "phono3py, harmonic phonons, after a fit of force constants to given forces (16 atoms, 441 q-points): 5.4 min on 16 vCPUs (Intel Xeon).", "phono3py, phonon Boltzmann transport by relaxation times with three-phonon scattering, after a fit of force constants to given forces (16 atoms, 441 q-points): 8.2 min on 16 vCPUs (Intel Xeon).", "Together these used 11 vCPU-hours."]}}